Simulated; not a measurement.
{"formula": "Ag3GaAl3", "space_group": "P6_3/m", "property": "electric field gradients and quadrupole couplings", "method": {"name": "r²SCAN", "program": "dft", "known_error": "In our tests on 74 crystals, 83 quadrupole couplings of various elements lay typically 10% from the measured ones, and within 25% four times in five, though small ones can be far off."}, "notes": ["The gradients are for atoms at rest. Vzz is the tensor's principal value of largest size. A coupling is the size of eQVzz/h, for the isotope's tabulated quadrupole moment Q (Stone, IAEA, INDC(NDS)-0833, 2021)."], "caution": "Some of these results are doubtful; see the notes after them.", "values": {"sites": {"Ag": {"Vzz_1e21_V_per_m2": 1.67, "asymmetry": 0.34}, "Ga": {"Vzz_1e21_V_per_m2": 3.23, "asymmetry": 0.0, "isotope": "69Ga", "quadrupole_coupling_size_MHz": 13.4, "highest_NQR_line_MHz": 6.68}, "Al": {"Vzz_1e21_V_per_m2": 0.84, "asymmetry": 0.31, "Vzz_axis": "along c", "isotope": "27Al", "quadrupole_coupling_size_MHz": 2.97, "highest_NQR_line_MHz": 0.875}}}, "structure": {"cell": {"a": 7.459, "c": 4.84}, "sites": [["Ag", "6h", 0.4638, 0.0897, 0.25], ["Ga", "2c", "1/3", "2/3", 0.25], ["Al", "6h", 0.046, 0.8092, 0.25]], "relaxed_in": "r²SCAN", "starting_structure": "a calculated one from the Alexandria database"}, "ground_state": {"method": "r²SCAN", "program": "dft", "energy_above_hull_meV_per_atom": 95, "magnetic_order": "none"}, "notes_on_the_results": {"notes": ["At Al, a coarser mesh of k-points changes the gradient by 24%.", "By Löwdin's projections, Al's p orbital along the axis of Vzz holds 0.71 electrons, and the two across it 0.78 each on average. These counts move charge from anions to cations, so they compare only between sites with like neighbours, and to about 0.03 electron. In our tests an imbalance of under 0.2 electron followed the gradient poorly.", "At Ag and Ga, a coarser mesh of k-points may change the gradient by up to a quarter, or by 0.04 × 10²¹ V/m² where it is small."]}, "run_times": {"this_property": ["r²SCAN single point with electric field gradients, 2 runs (14 atoms): 7 s (975 k-points) and 7 s (490 k-points) on 16 vCPUs (AMD EPYC).", "r²SCAN single point (14 atoms, 539 k-points): 7 s on 16 vCPUs (AMD EPYC).", "Together these used 5.6 vCPU-minutes."]}}